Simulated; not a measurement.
{"formula": "NiRuAs", "space_group": "P2_1/m", "property": "Bader charges", "method": {"name": "r²SCAN, with Bader's analysis of the density", "program": "our DFT code", "known_error": "In our tests on over 100 crystals, our DFT code's and VASP's mean charges of an element differed by 0.01 e in the median, and by about 0.3 e at most, in perchlorates, where our DFT code's match a calculation with all the electrons."}, "notes": ["A Bader charge is not an oxidation state: in a salt it's usually smaller, and in an alloy it also counts how the atoms share the space.", "Our own script averages the atoms' charges, and gives any maximum of the density on a bond between two like atoms of a non-metal or metalloid to those atoms.", "Electrons between the atoms, as in an electride, count as an atom's unless the density has a maximum there."], "values": {"mean_charges_e": {"Ni": 0.1, "Ru": 0.06, "As": -0.15}, "mean_basin_volumes_Å3": {"Ni": 10.2, "Ru": 14.9, "As": 13.6}}, "structure": {"cell": {"a": 5.932, "b": 3.746, "c": 10.449, "beta": 90.7}, "sites": [["Ni", "2e", 0.0033, 0.25, 0.0849], ["Ni", "2e", 0.3716, 0.25, 0.2082], ["Ni", "2e", 0.8604, 0.25, 0.4573], ["Ru", "2e", 0.3474, 0.25, 0.9012], ["Ru", "2e", 0.4716, 0.25, 0.6192], ["Ru", "2e", 0.9585, 0.25, 0.7171], ["As", "2e", 0.2483, 0.25, 0.4183], ["As", "2e", 0.7491, 0.25, 0.2493], ["As", "2e", 0.7495, 0.25, 0.9178]], "relaxed_in": "r²SCAN", "starting_structure": "a calculated one from the Alexandria database"}, "ground_state": {"method": "r²SCAN", "program": "our DFT code", "energy_above_hull_meV_per_atom": 64, "magnetic_order": "none"}, "run_times": {"this_property": ["Our DFT code, r²SCAN single point with Bader charges (18 atoms, 392 k-points): 98 s on 16 vCPUs (Intel Xeon)."]}}